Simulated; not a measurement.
{"series": "Crystals in Fd-3m with 4 Pt and 2 X in the primitive cell: Hall coefficients", "what_changes": "the element X, and at times its site or the structure's type", "about": "These values are gathered from the members' own records, and the series may have further members that aren't given here. A pair of members is compared in the methods that have both. The methods disagree on it if two put it in opposite orders, each by more than any stated margin, and it's otherwise too close to tell if one is within that margin. Signs are counted likewise. A percentage is null where the mean size is within the margin. Agreement between methods doesn't show that they're right.", "quantities": [{"quantity": "the mean weak-field Hall coefficient at 295 K, for equal mean free paths, in 1e-10 m³/C", "methods_and_checks": ["Plane-wave PAW DFT, on perfect crystals at zero pressure, some of which may really be disordered, or stable only at another pressure or temperature. The main method is r²SCAN. Every method takes the main one's 0 K lattice. The transport is semiclassical, and the scattering isn't calculated: all states are assumed to have equal paths. The mean is a third of the Hall tensor's trace, and is negative for electrons. Our Hall coefficients missed their lab check, which was fixed beforehand for equal paths. In 15 nonmagnetic compounds at room temperature, two of them silicides and none an aluminide, the main method's differed from the measured ones by a median 59%, with one sign wrong, and 5 of 14 elements' signs were wrong too. For equal times the compounds' differed by 57%, with no sign wrong. With the phonons' own scattering they differed by 39%, with no sign wrong, in the 14 that gave a value. Most of the measurements are of films or were read off figures, and three doubtful ones were left out. Other studies of three of our worst misses, which we looked for only afterwards, differ from those used by up to tenfold and lie nearer to ours, so these figures may overstate our errors up to twofold."], "members": [{"member": "LiPt2 (Fd-3m)", "note": "In HSE06 the program warned of a possible lower state, with a gap or unpaired spins, though true metals can get that warning too. None was searched for.", "r²SCAN": 1.7, "PBEsol": 1.67, "LAK": 1.7, "HSE06": 1.78, "r²SCAN with spin–orbit coupling": 1.67}, {"member": "NaPt2 (Fd-3m)", "note": "In HSE06 the program warned of a possible lower state, with a gap or unpaired spins, though true metals can get that warning too. None was searched for.", "r²SCAN": 1.79, "PBEsol": 1.76, "LAK": 1.8, "HSE06": 1.87, "r²SCAN with spin–orbit coupling": 1.81}, {"member": "CaPt2 (Fd-3m)", "note": "In HSE06 the program warned of a possible lower state, with a gap or unpaired spins, though true metals can get that warning too. None was searched for. The mean Hall coefficient's sign depends on the scattering: r²SCAN's for equal paths is the opposite of that for equal times, and so may be wrong. In r²SCAN its bands' parts of the mean Hall coefficient for equal paths nearly cancel, so unequal scattering could change even its sign.", "r²SCAN": -0.601, "PBEsol": -0.551, "LAK": -0.534, "HSE06": -0.173, "r²SCAN with spin–orbit coupling": -1.4}, {"member": "SrPt2 (Fd-3m)", "note": "In HSE06 the program warned of a possible lower state, with a gap or unpaired spins, though true metals can get that warning too. None was searched for. The mean Hall coefficient's sign depends on the scattering: r²SCAN's for equal paths is the opposite of that for equal times, and so may be wrong.", "r²SCAN": -1.85, "PBEsol": -1.55, "LAK": -2.04, "HSE06": -2.53, "r²SCAN with spin–orbit coupling": -2.52}, {"member": "YPt2 (Fd-3m)", "note": "In HSE06 the program warned of a possible lower state, with a gap or unpaired spins, though true metals can get that warning too. None was searched for. In r²SCAN its bands' parts of the mean Hall coefficient for equal paths nearly cancel, so unequal scattering could change even its sign.", "r²SCAN": 2.57, "PBEsol": 2.62, "LAK": 2.46, "HSE06": 2.77, "r²SCAN with spin–orbit coupling": 4.21}, {"member": "BaPt2 (Fd-3m)", "note": "The mean Hall coefficient's sign depends on the scattering: r²SCAN's for equal paths is the opposite of that for equal times, and so may be wrong.", "r²SCAN": -4.3, "PBEsol": -4.06, "LAK": -4.28, "HSE06": -3.7, "r²SCAN with spin–orbit coupling": -4.49}, {"member": "LaPt2 (Fd-3m)", "r²SCAN": 17.4, "PBEsol": 18.7, "LAK": 16.6, "HSE06": 20.6, "r²SCAN with spin–orbit coupling": 16.1}], "agreement": {"margin": 0.05, "all methods": {"on_each_member's_sign": {"agree": 7, "disagree": 0}, "on_each_pair's_order": {"agree": 21, "disagree": 0}}, "PBEsol against r²SCAN": {"on_each_member's_sign": {"agree": 7, "disagree": 0}, "on_each_pair's_order": {"agree": 21, "disagree": 0}, "mean_difference": 0.269, "mean_absolute_difference_as_percent_of_the_mean_size": 6.6, "mean_absolute_difference_in_changes_between_members_as_percent_of_their_mean_size": 6.3}, "LAK against r²SCAN": {"on_each_member's_sign": {"agree": 7, "disagree": 0}, "on_each_pair's_order": {"agree": 21, "disagree": 0}, "mean_difference": -0.143, "mean_absolute_difference_as_percent_of_the_mean_size": 4.0, "mean_absolute_difference_in_changes_between_members_as_percent_of_their_mean_size": 4.1}, "HSE06 against r²SCAN": {"on_each_member's_sign": {"agree": 7, "disagree": 0}, "on_each_pair's_order": {"agree": 21, "disagree": 0}, "mean_difference": 0.558, "mean_absolute_difference_as_percent_of_the_mean_size": 17.4, "mean_absolute_difference_in_changes_between_members_as_percent_of_their_mean_size": 17.1}, "r²SCAN with spin–orbit coupling against r²SCAN": {"on_each_member's_sign": {"agree": 7, "disagree": 0}, "on_each_pair's_order": {"agree": 21, "disagree": 0}, "mean_difference": -0.19, "mean_absolute_difference_as_percent_of_the_mean_size": 15.4, "mean_absolute_difference_in_changes_between_members_as_percent_of_their_mean_size": 14.5}}}, {"quantity": "the mean weak-field Hall coefficient at 295 K, for equal relaxation times, in 1e-10 m³/C", "methods_and_checks": ["Plane-wave PAW DFT, on perfect crystals at zero pressure, some of which may really be disordered, or stable only at another pressure or temperature. The main method is r²SCAN. Every method takes the main one's 0 K lattice. The transport is semiclassical, and the scattering isn't calculated: all states are assumed to have equal times. The mean is a third of the Hall tensor's trace, and is negative for electrons. Our Hall coefficients missed their lab check, which was fixed beforehand for equal paths. In 15 nonmagnetic compounds at room temperature, two of them silicides and none an aluminide, the main method's differed from the measured ones by a median 59%, with one sign wrong, and 5 of 14 elements' signs were wrong too. For equal times the compounds' differed by 57%, with no sign wrong. With the phonons' own scattering they differed by 39%, with no sign wrong, in the 14 that gave a value. Most of the measurements are of films or were read off figures, and three doubtful ones were left out. Other studies of three of our worst misses, which we looked for only afterwards, differ from those used by up to tenfold and lie nearer to ours, so these figures may overstate our errors up to twofold."], "members": [{"member": "LiPt2 (Fd-3m)", "note": "In HSE06 the program warned of a possible lower state, with a gap or unpaired spins, though true metals can get that warning too. None was searched for.", "r²SCAN": 1.96, "PBEsol": 1.99, "LAK": 1.95, "HSE06": 1.79, "r²SCAN with spin–orbit coupling": 2.58}, {"member": "NaPt2 (Fd-3m)", "note": "In HSE06 the program warned of a possible lower state, with a gap or unpaired spins, though true metals can get that warning too. None was searched for.", "r²SCAN": 2.1, "PBEsol": 2.15, "LAK": 2.11, "HSE06": 1.86, "r²SCAN with spin–orbit coupling": 2.86}, {"member": "CaPt2 (Fd-3m)", "note": "In HSE06 the program warned of a possible lower state, with a gap or unpaired spins, though true metals can get that warning too. None was searched for. The mean Hall coefficient's sign depends on the scattering: r²SCAN's for equal paths is the opposite of that for equal times, and so may be wrong. In r²SCAN its bands' parts of the mean Hall coefficient for equal paths nearly cancel, so unequal scattering could change even its sign.", "r²SCAN": 1.65, "PBEsol": 1.74, "LAK": 1.76, "HSE06": 1.51, "r²SCAN with spin–orbit coupling": 2.45}, {"member": "SrPt2 (Fd-3m)", "note": "In HSE06 the program warned of a possible lower state, with a gap or unpaired spins, though true metals can get that warning too. None was searched for. The mean Hall coefficient's sign depends on the scattering: r²SCAN's for equal paths is the opposite of that for equal times, and so may be wrong.", "r²SCAN": 1.42, "PBEsol": 1.58, "LAK": 1.67, "HSE06": 2.22, "r²SCAN with spin–orbit coupling": 2.32}, {"member": "YPt2 (Fd-3m)", "note": "In HSE06 the program warned of a possible lower state, with a gap or unpaired spins, though true metals can get that warning too. None was searched for. In r²SCAN its bands' parts of the mean Hall coefficient for equal paths nearly cancel, so unequal scattering could change even its sign.", "r²SCAN": 7.96, "PBEsol": 7.8, "LAK": 7.78, "HSE06": 7.27, "r²SCAN with spin–orbit coupling": 13.7}, {"member": "BaPt2 (Fd-3m)", "note": "The mean Hall coefficient's sign depends on the scattering: r²SCAN's for equal paths is the opposite of that for equal times, and so may be wrong.", "r²SCAN": 2.17, "PBEsol": 1.27, "LAK": 3.55, "HSE06": 7.98, "r²SCAN with spin–orbit coupling": 2.53}, {"member": "LaPt2 (Fd-3m)", "r²SCAN": 14.3, "PBEsol": 14.7, "LAK": 13.9, "HSE06": 17.7, "r²SCAN with spin–orbit coupling": 10.9}], "agreement": {"margin": 0.05, "all methods": {"on_each_member's_sign": {"agree": 7, "disagree": 0}, "on_each_pair's_order": {"agree": 12, "disagree": 9}}, "PBEsol against r²SCAN": {"on_each_member's_sign": {"agree": 7, "disagree": 0}, "on_each_pair's_order": {"agree": 17, "disagree": 4}, "mean_difference": -0.0471, "mean_absolute_difference_as_percent_of_the_mean_size": 5.7, "mean_absolute_difference_in_changes_between_members_as_percent_of_their_mean_size": 8.9}, "LAK against r²SCAN": {"on_each_member's_sign": {"agree": 7, "disagree": 0}, "on_each_pair's_order": {"agree": 21, "disagree": 0}, "mean_difference": 0.166, "mean_absolute_difference_as_percent_of_the_mean_size": 7.4, "mean_absolute_difference_in_changes_between_members_as_percent_of_their_mean_size": 12.3}, "HSE06 against r²SCAN": {"on_each_member's_sign": {"agree": 7, "disagree": 0}, "on_each_pair's_order": {"agree": 17, "disagree": 4}, "mean_difference": 1.25, "mean_absolute_difference_as_percent_of_the_mean_size": 35.6, "mean_absolute_difference_in_changes_between_members_as_percent_of_their_mean_size": 53.9}, "r²SCAN with spin–orbit coupling against r²SCAN": {"on_each_member's_sign": {"agree": 7, "disagree": 0}, "on_each_pair's_order": {"agree": 18, "disagree": 2, "too_close_to_tell": 1}, "mean_difference": 0.826, "mean_absolute_difference_as_percent_of_the_mean_size": 39.9, "mean_absolute_difference_in_changes_between_members_as_percent_of_their_mean_size": 55.7}}}, {"quantity": "the transverse magnetoresistance at 295 K, in 10 T and for a path of 10 nm, in %", "methods_and_checks": ["Plane-wave PAW DFT, on perfect crystals at zero pressure, some of which may really be disordered, or stable only at another pressure or temperature. The main method is r²SCAN. Every method takes the main one's 0 K lattice. The transport is semiclassical, and the scattering isn't calculated: all states are assumed to have equal paths. It's a mean over three axes at right angles, and has no lab check."], "members": [{"member": "LiPt2 (Fd-3m)", "note": "In HSE06 the program warned of a possible lower state, with a gap or unpaired spins, though true metals can get that warning too. None was searched for.", "r²SCAN": 1.4, "PBEsol": 1.4, "LAK": 1.4, "HSE06": 1.3, "r²SCAN with spin–orbit coupling": 0.9}, {"member": "NaPt2 (Fd-3m)", "note": "In HSE06 the program warned of a possible lower state, with a gap or unpaired spins, though true metals can get that warning too. None was searched for.", "r²SCAN": 1.5, "PBEsol": 1.5, "LAK": 1.5, "HSE06": 1.4, "r²SCAN with spin–orbit coupling": 0.91}, {"member": "CaPt2 (Fd-3m)", "note": "In HSE06 the program warned of a possible lower state, with a gap or unpaired spins, though true metals can get that warning too. None was searched for.", "r²SCAN": 1.9, "PBEsol": 2.0, "LAK": 1.9, "HSE06": 1.7, "r²SCAN with spin–orbit coupling": 1.2}, {"member": "SrPt2 (Fd-3m)", "note": "In HSE06 the program warned of a possible lower state, with a gap or unpaired spins, though true metals can get that warning too. None was searched for.", "r²SCAN": 1.5, "PBEsol": 1.7, "LAK": 1.4, "HSE06": 1.3, "r²SCAN with spin–orbit coupling": 1.1}, {"member": "YPt2 (Fd-3m)", "note": "In HSE06 the program warned of a possible lower state, with a gap or unpaired spins, though true metals can get that warning too. None was searched for.", "r²SCAN": 1.4, "PBEsol": 1.3, "LAK": 1.4, "HSE06": 1.2, "r²SCAN with spin–orbit coupling": 1.5}, {"member": "BaPt2 (Fd-3m)", "r²SCAN": 1.5, "PBEsol": 1.2, "LAK": 1.9, "HSE06": 2.6, "r²SCAN with spin–orbit coupling": 1.1}, {"member": "LaPt2 (Fd-3m)", "r²SCAN": 1.6, "PBEsol": 1.8, "LAK": 1.6, "HSE06": 1.7, "r²SCAN with spin–orbit coupling": 1.4}], "agreement": {"margin": 0.01, "all methods": {"on_each_member's_sign": {"agree": 7, "disagree": 0}, "on_each_pair's_order": {"agree": 6, "disagree": 13, "too_close_to_tell": 2}}, "PBEsol against r²SCAN": {"on_each_member's_sign": {"agree": 7, "disagree": 0}, "on_each_pair's_order": {"agree": 15, "disagree": 2, "too_close_to_tell": 4}, "mean_difference": 0.0143, "mean_absolute_difference_as_percent_of_the_mean_size": 8.3, "mean_absolute_difference_in_changes_between_members_as_percent_of_their_mean_size": 115.8}, "LAK against r²SCAN": {"on_each_member's_sign": {"agree": 7, "disagree": 0}, "on_each_pair's_order": {"agree": 13, "disagree": 1, "too_close_to_tell": 7}, "mean_difference": 0.0429, "mean_absolute_difference_as_percent_of_the_mean_size": 4.6, "mean_absolute_difference_in_changes_between_members_as_percent_of_their_mean_size": 78.9}, "HSE06 against r²SCAN": {"on_each_member's_sign": {"agree": 7, "disagree": 0}, "on_each_pair's_order": {"agree": 13, "disagree": 2, "too_close_to_tell": 6}, "mean_difference": 0.0571, "mean_absolute_difference_as_percent_of_the_mean_size": 18.5, "mean_absolute_difference_in_changes_between_members_as_percent_of_their_mean_size": 242.1}, "r²SCAN with spin–orbit coupling against r²SCAN": {"on_each_member's_sign": {"agree": 7, "disagree": 0}, "on_each_pair's_order": {"agree": 10, "disagree": 6, "too_close_to_tell": 5}, "mean_difference": -0.384, "mean_absolute_difference_as_percent_of_the_mean_size": 26.8, "mean_absolute_difference_in_changes_between_members_as_percent_of_their_mean_size": 172.6}}}]}